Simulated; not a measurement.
{"formula": "Nb3Sb3O13", "space_group": "Cm", "property": "effective masses", "method": {"name": "r²SCAN without spin–orbit coupling or phonons, as the bare bands' conductivity masses, averaged over each edge's carriers at 300 K", "program": "The DFT code and BoltzTraP2 26.3.1", "known_error": "In our tests against HSE06 with spin–orbit coupling, r²SCAN's mean masses were 8% off for the electrons of 12 semiconductors and 13% off for the holes of nine, which were mostly too light."}, "notes": ["A carrier's mass is the harmonic mean over directions.", "The distance to the next band is the least at one k-point, among the states within 0.1 eV of the edge.", "Coordinates of k are in the reciprocal axes of the conventional cell.", "The remaining notes are on the crystal's structure and ground state.", "In a wide-gap oxide of Ti, V, Nb, Ta, Mo or W, the gap in r²SCAN is typically 0 to 15% below the measured edge of absorption, by our tests."], "values": {"electron_mass_mₑ": 2.7, "electron_masses_by_direction_mₑ": {"at 12° from c": 2.2, "at 12° from the normal to the bc plane": 2.4, "along b": 4.3}, "electron_density_of_states_mass_mₑ": 6.4, "effective_density_of_conduction_states_at_300_K_per_cm3": 4.1e+20, "conduction_bottom_at": "zone-boundary point k = (1, 0, 0)", "distance_to_the_next_conduction_band_eV": 0.06, "hole_mass_mₑ": 1.9, "hole_masses_by_direction_mₑ": {"along b": 1.1, "at 6° from a": 1.6, "at 6° from the normal to the ab plane": 17}, "hole_density_of_states_mass_mₑ": 2.6, "effective_density_of_valence_states_at_300_K_per_cm3": 1.1e+20, "valence_top_at": "zone-boundary point k = (1, 0, −0.5)", "distance_to_the_next_valence_band_eV": 0.3}, "structure": {"cell": {"a": 13.012, "b": 7.399, "c": 7.472, "beta": 124.83}, "sites": [["Nb", "2a", 0, 0, 0], ["Nb", "4b", 0.2497, 0.2487, 0.5287], ["Sb", "2a", 1.0031, 0, 0.5086], ["Sb", "4b", 0.2533, 0.2625, 0.0884], ["O", "2a", 0.0632, 0, 0.8129], ["O", "2a", 0.3035, 0, 0.5558], ["O", "2a", 0.6778, 0, 0.9969], ["O", "2a", 0.7027, 0, 0.4576], ["O", "2a", 0.9487, 0, 0.1988], ["O", "4b", 0.1228, 0.1908, 0.565], ["O", "4b", 0.1414, 0.1891, 0.1838], ["O", "4b", 0.3707, 0.3137, 0.416], ["O", "4b", 0.3815, 0.3154, 0.8192]], "relaxed_in": "r²SCAN", "starting_structure": "a calculated one from the Materials Project"}, "ground_state": {"method": "r²SCAN", "program": "dft", "energy_above_hull_meV_per_atom": 30, "magnetic_order": "none"}, "run_times": {"this_property": ["r²SCAN single point with band energies, 5 runs (19 atoms, 3×3×3 k-mesh): from 16 s (bands at 58 k-points) to 41 s (bands at 320 k-points) on 16 vCPUs (AMD EPYC), summing to 2.6 min.", "BoltzTraP2, band interpolation and Boltzmann transport (19 atoms, 7 bands, 561 irreducible k-points): 6 s on 4 vCPUs (Intel Xeon).", "Together these used 43 vCPU-minutes."]}}